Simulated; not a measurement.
{"formula": "La(CN2)Cl", "space_group": "P2_1/m", "property": "point defect", "of": {"defect": "Pr on La's site"}, "method": {"name": "HSE06 supercell at one k-point, with the atoms held where r²SCAN left them after a search in PBEsol, and corrected for its size, with the 4f electrons of Pr held in the core, as many as Pr³⁺ has", "program": "VASP 6.6.1, with our DFT code for the band gap and the permittivities, and pydefect 0.10.1 for the correction", "known_error": "This sort of defect wasn't checked systematically, but donors' levels deeper than 0.1 eV were 0.3 eV from measured ones on average, and anion vacancies' 0.5 eV; any level at which the 4f shell of Pr gains or loses an electron is missing, and so is any charge that needs one."}, "notes": ["Charges from +2 to −2 were calculated, in a supercell of 60 atoms whose images lie 9.7 Å apart. There, at one mean-value k-point, away from Γ, VASP relaxed 16 defect structures with PBEsol, and then, with r²SCAN, the best at each charge that the defect held. A relaxation stops, often at its first step in the second functional, once it is predicted to gain under 4 meV more in the first or 8 meV in the second, and that gain is counted. One that runs out of steps may have up to 50 meV left. The size correction (after Kumagai and Oba) uses a static permittivity of 11.7 to 17.7 by axis.", "An electron that might trap itself beside it wasn't sought.", "The remaining notes are on the crystal's structure and ground state.", "The gap in r²SCAN is typically 20 to 30% too narrow, by our tests."], "caution": "Some of these results are doubtful; see the notes after them.", "structure": {"cell": {"a": 5.338, "b": 4.035, "c": 7.589, "beta": 100.43}, "sites": [["La", "2e", 0.1781, 0.25, 0.236], ["C", "2e", 0.3466, 0.25, 0.8588], ["N", "2e", 0.1225, 0.25, 0.881], ["N", "2e", 0.5676, 0.25, 0.841], ["Cl", "2e", 0.7445, 0.25, 0.4567]], "relaxed_in": "r²SCAN", "starting_structure": "a measured one from the Crystallography Open Database"}, "values": {"stable_charges": null, "transition_levels": null}, "ground_state": {"method": "r²SCAN", "program": "our DFT code", "energy_above_hull_meV_per_atom": 0, "magnetic_order": "none"}, "notes_on_the_results": {"notes": ["VASP then ran HSE06 on three of the defect's structures and on the perfect cell, with the atoms held. Those are the states that were stable in r²SCAN or might become so, and the hybrid hasn't tested any other charge. The valence-band top is the perfect cell's highest level, moved by r²SCAN's step from its k-point to the true top, and the gap of 4.7 eV is HSE06's by our DFT code.", "Its levels in HSE06 aren't settled, since the study in r²SCAN, with self-interaction taken out, traps a hole on it, and the hybrid binds it less than that study does, and by under 0.6 eV if at all, on a structure from that study.", "Counting from the valence-band top, the study from r²SCAN's energies, in the same gap, has (+1/0) at 0.49 eV; (0/−2) unsettled at 4.34 eV. That study's energy at a charge of +1 isn't plain r²SCAN's, whose self-interaction tends to spread a carrier. The trapped hole's energy is taken from its orbital, as calculated in the same structure without that carrier. Not all of that study's levels are settled.", "These further numbers aren't settled. By HSE06's own states, at +1, 0 and −2, (+1/0) lies 0.21 eV above the valence-band top, and (0/−2) lies 0.28 eV below the conduction-band bottom. The energy of so spread a hole depends on the cell. At its one k-point, the perfect crystal's highest filled level lies 0.01 eV below the valence-band top, and the hole gains up to 0.14 eV by exchange with itself."]}, "run_times": {"this_property": ["Our DFT code, r²SCAN single point (10 atoms, 60 k-points): 7 s on 4 vCPUs (Intel Xeon 6975P-C).", "Our DFT code, HSE06 single point with band energies (10 atoms, 36 k-points, bands at 3 k-points): 48 s on 16 vCPUs (Intel Xeon).", "Our DFT code, r²SCAN single point with band energies (10 atoms, 120 k-points, bands at 4 k-points): 4 s on 4 vCPUs (AMD EPYC).", "Our DFT code, r²SCAN DFPT Γ-point phonons, permittivity and Born charges with their ground state (10 atoms, 60 k-points, further k-points of its own for the field's response): 21 s on 16 vCPUs (AMD EPYC).", "pydefect, finite-size charge corrections, 24 runs: 2 to 7 s each on 4 vCPUs, summing to 75 s.", "Its runs, timed or not, include those on the perfect crystal, and the semilocal search for the defect's structures."]}}